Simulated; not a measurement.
{"formula": "Sn2SeS", "space_group": "P2_1/m", "property": "lattice thermal conductivity", "of": {"temperature_K": 600}, "method": {"name": "the phonons' Boltzmann equation with three-phonon, four-phonon and isotope scattering, and wave-like tunnelling between branches, on forces from r²SCAN+rVV10", "program": "The DFT code, phono3py 4.13 and FourPhonon 1.3, with our own scripts for the force constants", "known_error": "In our tests near 300 K, some in PBEsol, crystals that were too anharmonic for this method or had imaginary modes came out at 0.3 to 4 times the measured value."}, "notes": ["Se and S are ordered here on sites with like surroundings, over which a real sample may mix them at random. The conductivity is the ordered model's. Scattering by disorder is left out, so the disordered alloy's may be several times lower, above all where it mixes unlike masses.", "An element's sites are numbered in the order in which the structure lists them.", "Wavevectors q are in the reciprocal axes of the conventional cell.", "The values leave out spin–orbit coupling."], "caution": "Some of these results are doubtful; see the notes after them.", "values": {"conductivity_W_per_m_K": null}, "structure": {"cell": {"a": 4.536, "b": 4.039, "c": 11.308, "beta": 90.18}, "sites": [["Sn", "2e", 0.1095, 0.25, 0.3748], ["Sn", "2e", 0.3598, 0.25, 0.8895], ["Se", "2e", 0.4822, 0.25, 0.6506], ["S", "2e", 0.011, 0.25, 0.1445]], "relaxed_in": "r²SCAN+rVV10", "starting_structure": "a calculated one from the Open Quantum Materials Database"}, "ground_state": {"method": "r²SCAN+rVV10", "program": "dft", "energy_above_hull_meV_per_atom": 4, "magnetic_order": "none"}, "notes_on_the_results": {"notes": ["The conductivity isn't settled, since in displacements as large as thermal motion's at 600 K the cubic forces are 32.0% of the harmonic ones, and we trust force constants of the lattice at rest only up to 30%. Its phonons' widths are on average 5.0% of their frequencies. The fitted force constants give no imaginary phonon.", "The solution itself came to 0.85 W/(m K), as a mean over directions. That and the figures below may be far off, and count as no values. In our tests, crystals that were too anharmonic mostly came out at 0.4 to 0.9 times their measured conductivities, but CuI at 4 times. The force constants were fitted to the forces in 178 randomly displaced supercells, with Born charges found by perturbation theory with r²SCAN.", "By direction, the solution came to 0.67 W/(m K) along a, 1.40 along b and 0.48 along c. The lowest isn't settled, since much of it is tunnelling between modes, which this method overestimates across weakly bound layers or chains.", "The heat capacity is 1.58 MJ/(m³ K). In displacements as large as classical thermal motion's, the cubic forces are 32% of the harmonic ones. The strongest bonds set that figure, which says little of a loosely held atom. Over all the modes, most of which carry little heat, the phonons' widths are on average 5.0% of their frequencies. Four-phonon collisions make 23% of the scattering of those that carry the heat.", "Half of the heat is carried by phonons below 41 cm⁻¹, and nine tenths below 141, in a spectrum that reaches 271 and whose widest gap runs from 111 to 126. Half is carried by free paths of over 5.0 nm, in modes that hold 2.3% of the heat capacity. Half is carried by phonons that are faster than 1.5 km/s, and half by those that live longer than 3.5 ps. These medians follow whichever modes still carry the heat, so more scattering can raise them.", "By frequency, in steps of 25 cm⁻¹ from zero, the shares of the heat are 30, 29, 20, 9, 1, 2, 3, 0 and 2%, with 3% above 225. By branch, counted from the lowest at each wavevector, the first 6 carry 20, 18, 17, 5, 7 and 6%, and the other 18 together 27%.", "These are the 8 modes with the largest shares of the heat on this mesh of 1,275 wavevectors, each with its number of equivalent wavevectors, its frequency, speed and lifetime, and their joint share: branch 3 at q = (0, 1/17, 0), ×2, 18 cm⁻¹, 3.6 km/s, 32 ps, 3.1%; branch 3 at q = (1/15, 0, 0), ×2, 13 cm⁻¹, 2.7 km/s, 29 ps, 1.6%; branch 3 at q = (1/15, 1/17, 0), ×4, 26 cm⁻¹, 3.5 km/s, 8.8 ps, 1.5%; branch 2 at q = (1/15, 0, 0), ×2, 12 cm⁻¹, 2.4 km/s, 28 ps, 1.2%; branch 2 at q = (0, 1/17, 0), ×2, 12 cm⁻¹, 2.4 km/s, 27 ps, 1.2%; branch 3 at q = (0, 1/17, 1/5), ×4, 25 cm⁻¹, 3.1 km/s, 8.2 ps, 1.2%; branch 1 at q = (0, 0, 1/5), ×2, 12 cm⁻¹, 1.9 km/s, 30 ps, 1.1%; branch 2 at q = (0, 1/17, 1/5), ×4, 16 cm⁻¹, 2.0 km/s, 18 ps, 1.1%. The modes nearest Γ also stand for the longer waves that the mesh misses, so their shares, and those of the lowest frequencies, depend on the mesh. The four-phonon rates are sampled at random, so the lifetime and share of a mode that is scattered mostly that way can be far off.", "It would be 30% higher without four-phonon scattering, 1% higher with one isotope of each element, and 3% lower by relaxation times, which treat every collision as resisting the flow. Tunnelling between modes gives 15% of it, or 0.13 W/(m K), which is left out of the shares of the heat above. Our own correction for the longest sound waves, which phono3py's mesh samples poorly, gives 8% of the conductivity. In grains of 100 nm, whose walls scatter every phonon, it is 0.76 W/(m K), or 89% as much. That includes 0.13 W/(m K) of tunnelling, which was calculated again with the walls' scattering added to the modes' widths. Of the heat in those grains, tunnelling aside, half is carried below 46 cm⁻¹ and nine tenths below 150, and the lowest three branches carry 49%. Tunnelling isn't calculated again for the mean values without four-phonon scattering and with one isotope of each element, but is held at 0.13 W/(m K).", "By the fitted force constants, the lowest optical mode at Γ is 37 cm⁻¹, moving the atoms mostly along a, with 75% of its kinetic energy on Sn (44% on Sn1 and 31% on Sn2) and 20% on Se; and the lowest mode of the waves that double the cell, at q = (0, 0, 1/2), is 24 cm⁻¹, moving the atoms mostly along a, with 74% of its kinetic energy on Sn (45% on Sn2 and 28% on Sn1), 16% on Se and 11% on S. Under 40 cm⁻¹ the fit can be off by tens of cm⁻¹, and can hide a weak instability. A mode can be low because its atoms are heavy, so these shares needn't show which atom is held most loosely.", "At 600 K its phonons are strongly damped. Heat then also shifts their frequencies, which is left out, and can change the value by a third or more.", "A separate calculation of its harmonic spectrum, by frozen waves, found no imaginary mode at its own wavevectors.", "The remaining notes are on the crystal's structure and ground state.", "At its size, the gap in r²SCAN+rVV10 is typically 20 to 40% too narrow, by our tests, and can be under half the real one."]}, "run_times": {"this_property": ["Drawing of randomly displaced supercells: 1 s on 4 vCPUs (AMD EPYC).", "r²SCAN+rVV10 single point, 144 runs: from 4 s (32 atoms, 2×2×2 k-mesh) to 22 s (40 atoms, 18 k-points) on 16 vCPUs, summing to 27 min.", "r²SCAN+rVV10 single point, 38 runs (24 atoms, 12 k-points): 20 to 30 s each on 4 vCPUs (AMD EPYC), summing to 16 min.", "r²SCAN DFPT permittivity and Born charges with their ground state (8 atoms, 100 k-points, 440-point k-mesh for the density and further k-points of its own for the field's response): 2.5 min on 16 vCPUs (AMD EPYC).", "phono3py and FourPhonon, phonon Boltzmann transport with three-phonon scattering and randomly sampled four-phonon processes, after a fit of force constants to given forces (8 atoms, 1,275 three-phonon q-points): 6.5 min on 16 vCPUs (AMD EPYC).", "Together these used 11 vCPU-hours."]}}